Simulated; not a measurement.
{"material": "amorphous Si₈₀La₂₀ oxynitride with 21% N", "family": "silicate glasses and oxynitrides", "design": {"base": "Si", "second": "La", "second_percent": 20, "third": null, "third_percent": 0, "fourth": null, "fourth_percent": 0, "nitrogen": 21}, "nominal_atomic_percent": {"La": 7.35, "N": 13.28, "O": 49.95, "Si": 29.42}, "method": "One cell of this glass, which learned potentials quenched from the melt and DFT then relaxed. One cell's values scatter about the glass's. Springs kept the hot anions from pairing. So fast a quench leaves more disorder than a real glass has, and the composition may really crystallise or unmix. VASP then calculated the cells in r²SCAN+rVV10 at one k-point, without spin. A cell counts as relaxed if no force is over 0.15 eV/Å. A learned potential proposes how the ions follow a strain or a field, and directions in which it slides are pinned. That can leave one cell's modulus a fifth too high. The moduli are Voigt's averages, an upper bound. Neighbours are counted within 1.32 times the cation's usual distance to its three nearest anions, and their means are over the cations. The mean bond length averages each kind of bond's median. The formation energy is from the elements' crystals and molecules, whose runs had their own cutoff and k-meshes, with no correction. The electrons' responses are plain r²SCAN's. The spectrum is of independent electrons on a finer mesh, with the empty bands raised by HSE06's shift. Tauc's line is fitted where α is 30,000 to 200,000 per cm, and no gap is given where it ends well below the cells' lowest transitions. The index is at 633 nm, from ε∞ in a finite field, with that spectrum's dispersion.", "check_against_measurements": {"summary": "Against measurements on dense films and bulk glasses of oxides and oxynitrides, this method's mean error, and its root-mean-square error in a change, were: density 1% low and 5% (45 cases); Young's modulus 18% low and 21% (29 cases); index 1% high and 3% (34 cases); dielectric constant κ 3% low and 37% (76 cases); Tauc gap 13% low and 23% (31 cases, and 1 with no value). Over amorphous materials of all sorts, they were 1% high and 2% for 50 bond lengths, and 1% high and 13% for 53 coordination numbers. No formation energy or thermal conductivity was compared.", "properties": {"density": {"bar": "met", "least_change_taken_as_resolved": "12%"}, "Young's modulus": {"bar": "missed, with an error in a change of 21% (23% among films), against a bar of 11% and 64% for predicting no change", "least_change_taken_as_resolved": "26%"}, "refractive index": {"bar": "missed, with an error in a change of 4.1% among films, against a bar of 3.5% and 19% for predicting no change", "least_change_taken_as_resolved": "7%"}, "dielectric constant κ": {"bar": "missed, with an error in a change of 37% (45% among films), against a bar of 15% and 90% for predicting no change", "least_change_taken_as_resolved": "57%"}, "Tauc gap": {"bar": "missed, with an error in a change of 23%, against a bar of 9% and 39% for predicting no change", "least_change_taken_as_resolved": "26%"}, "mean bond length": {"bar": "missed, with an error in a change of 2.7% among films, against a bar of 2% and 22% for predicting no change", "least_change_taken_as_resolved": "4%"}, "mean coordination number": {"bar": "missed, with an error in a change of 13% (15% among films), against a bar of 10% and 69% for predicting no change", "least_change_taken_as_resolved": "17%"}}}, "atoms_in_the_cell": {"La": 7, "N": 13, "O": 49, "Si": 29}, "density_g_per_cm3": 3.388, "youngs_modulus_gpa": 85.107, "mean_coordination": 4.444, "mean_bond_length_angstrom": 1.89, "formation_energy_ev_per_atom": -2.684, "bulk_modulus_gpa": 56.463, "shear_modulus_gpa": 34.076, "failures": [], "structure_from_the_learned_potential": {"cubic_cell_side_angstrom": 11.043, "positions_angstrom": {"La": [[9.865, 8.705, 3.675], [3.436, 6.562, 8.554], [3.855, 10.032, 2.091], [0.654, 9.24, 0.359], [8.002, 1.37, 5.307], [5.034, 3.925, 2.726], [8.426, 4.935, 10.993]], "N": [[6.938, 9.043, 8.437], [5.303, 10.57, 6.57], [7.008, 9.118, 0.16], [7.48, 0.5, 1.558], [1.22, 5.363, 8.664], [7.655, 5.631, 6.404], [7.536, 0.421, 9.778], [4.328, 8.636, 7.842], [8.663, 0.113, 7.258], [7.03, 3.312, 9.619], [2.162, 6.002, 6.258], [5.843, 0.749, 3.937], [2.7, 0.651, 0.449]], "O": [[8.185, 7.75, 2.31], [0.819, 9.772, 4.389], [1.48, 1.235, 5.281], [3.637, 6.119, 3.76], [5.607, 7.281, 1.538], [9.222, 7.392, 7.579], [9.4, 9.52, 9.261], [3.418, 2.57, 2.286], [1.581, 9.773, 9.507], [2.424, 10.467, 7.088], [1.855, 0.439, 2.786], [10.756, 7.509, 9.709], [5.195, 0.047, 0.244], [0.208, 9.01, 7.453], [4.51, 2.416, 10.29], [4.853, 4.987, 10.021], [4.803, 6.25, 6.218], [1.571, 5.597, 2.338], [6.375, 5.505, 4.347], [6.353, 4.961, 1.002], [7.791, 6.805, 10.039], [9.356, 2.253, 8.713], [10.437, 5.227, 6.635], [8.269, 10.571, 3.925], [10.811, 7.389, 1.823], [3.949, 4.09, 5.238], [0.259, 3.25, 4.193], [0.298, 0.563, 8.115], [6.476, 8.128, 5.856], [4.723, 3.56, 7.895], [11.022, 5.42, 0.088], [2.725, 8.071, 2.055], [3.873, 5.639, 1.249], [4.0, 0.233, 8.978], [3.439, 10.646, 4.511], [1.278, 3.477, 6.654], [10.189, 4.606, 2.235], [9.499, 7.023, 4.974], [5.308, 7.294, 10.164], [0.85, 2.609, 1.661], [6.314, 3.259, 5.835], [8.378, 3.561, 4.441], [10.139, 10.879, 1.092], [9.567, 1.972, 2.64], [10.207, 1.969, 6.226], [8.927, 2.239, 0.175], [6.158, 9.46, 2.666], [2.055, 7.055, 10.549], [4.204, 1.711, 5.937]], "Si": [[6.942, 10.862, 3.047], [1.14, 10.22, 8.046], [10.16, 8.332, 8.444], [4.766, 0.367, 5.192], [6.771, 8.048, 9.873], [6.336, 6.53, 5.706], [3.465, 5.684, 5.353], [9.269, 6.314, 6.372], [7.352, 4.431, 5.226], [0.12, 5.84, 1.682], [5.372, 3.535, 9.461], [9.93, 1.16, 7.654], [8.099, 10.317, 8.6], [8.108, 2.049, 9.761], [3.997, 0.889, 10.449], [2.197, 1.674, 1.706], [1.794, 10.998, 4.374], [5.253, 6.06, 0.348], [6.862, 8.28, 1.676], [9.127, 1.05, 1.34], [0.793, 6.256, 9.95], [4.741, 3.159, 6.337], [10.735, 3.116, 2.697], [3.917, 10.266, 7.709], [2.922, 6.495, 2.297], [0.991, 5.069, 7.043], [0.582, 2.522, 5.592], [5.821, 9.0, 7.118], [6.829, 10.806, 0.137]]}}, "structure_relaxed_by_dft": {"cubic_cell_side_angstrom": 11.05, "positions_angstrom": {"La": [[9.874, 8.705, 3.676], [3.448, 6.558, 8.546], [3.866, 10.066, 2.112], [0.665, 9.27, 0.357], [8.018, 1.376, 5.3], [4.982, 3.959, 2.74], [8.418, 4.926, 11.022]], "N": [[6.949, 9.04, 8.437], [5.307, 10.57, 6.577], [7.008, 9.115, 0.159], [7.499, 0.472, 1.558], [1.223, 5.388, 8.659], [7.661, 5.633, 6.414], [7.539, 0.414, 9.78], [4.337, 8.627, 7.83], [8.673, 0.117, 7.255], [7.028, 3.312, 9.614], [2.156, 6.027, 6.252], [5.852, 0.734, 3.942], [2.692, 0.642, 0.45]], "O": [[8.178, 7.749, 2.327], [0.79, 9.801, 4.439], [1.491, 1.255, 5.28], [3.641, 6.135, 3.757], [5.609, 7.273, 1.524], [9.226, 7.387, 7.604], [9.41, 9.526, 9.268], [3.399, 2.546, 2.309], [1.612, 9.768, 9.499], [2.433, 10.47, 7.08], [1.838, 0.423, 2.788], [10.783, 7.521, 9.727], [5.198, 0.058, 0.25], [0.216, 9.002, 7.465], [4.498, 2.41, 10.276], [4.839, 4.98, 10.032], [4.81, 6.258, 6.211], [1.571, 5.612, 2.345], [6.393, 5.516, 4.34], [6.339, 4.949, 1.002], [7.807, 6.8, 10.059], [9.368, 2.239, 8.725], [10.438, 5.225, 6.644], [8.282, 10.569, 3.931], [10.826, 7.403, 1.819], [3.941, 4.105, 5.243], [0.263, 3.267, 4.194], [0.306, 0.555, 8.11], [6.483, 8.132, 5.846], [4.723, 3.584, 7.891], [11.032, 5.425, 0.09], [2.727, 8.104, 2.073], [3.859, 5.664, 1.238], [4.008, 0.213, 8.984], [3.437, 10.664, 4.515], [1.295, 3.497, 6.656], [10.191, 4.615, 2.238], [9.499, 7.036, 4.996], [5.322, 7.282, 10.148], [0.837, 2.606, 1.659], [6.316, 3.27, 5.819], [8.404, 3.562, 4.454], [10.163, 10.894, 1.1], [9.564, 1.972, 2.654], [10.225, 1.982, 6.236], [8.924, 2.233, 0.177], [6.159, 9.458, 2.662], [2.069, 7.05, 10.58], [4.218, 1.717, 5.942]], "Si": [[6.948, 10.857, 3.051], [1.15, 10.219, 8.044], [10.169, 8.328, 8.462], [4.776, 0.367, 5.198], [6.788, 8.048, 9.874], [6.347, 6.532, 5.707], [3.462, 5.703, 5.352], [9.271, 6.315, 6.39], [7.37, 4.44, 5.224], [0.121, 5.846, 1.683], [5.366, 3.533, 9.461], [9.943, 1.158, 7.656], [8.108, 10.318, 8.597], [8.106, 2.044, 9.762], [3.991, 0.881, 10.453], [2.178, 1.66, 1.705], [1.79, 11.01, 4.387], [5.248, 6.059, 0.337], [6.86, 8.277, 1.672], [9.131, 1.048, 1.347], [0.807, 6.261, 9.962], [4.743, 3.171, 6.331], [10.735, 3.121, 2.702], [3.922, 10.256, 7.713], [2.919, 6.52, 2.296], [0.991, 5.089, 7.041], [0.592, 2.541, 5.596], [5.832, 9.002, 7.117], [6.829, 10.803, 0.135]]}}, "run_times": ["melt and quench on the learned potential PET-MAD-S 1.6 (with VASP's single points, to correct its pressure), 6 runs (98 to 103 atoms): 4,697 to 6,264 s each on 4 vCPUs (AMD EPYC).", "r²SCAN+rVV10 relaxation in VASP, 6 runs (98 to 103 atoms): 510 to 1,306 s each on 16 vCPUs (AMD EPYC, Intel Xeon).", "r²SCAN response to a field in VASP, 4 runs (98 to 103 atoms): 1,333 to 2,657 s each on 16 vCPUs (AMD EPYC, Intel Xeon).", "r²SCAN+rVV10 force constants in VASP, 4 runs (98 to 103 atoms): 498 to 912 s each on 16 vCPUs (AMD EPYC, Intel Xeon).", "r²SCAN+rVV10 elastic constants in VASP, 6 runs (98 to 103 atoms): 1,096 to 2,162 s each on 16 vCPUs (AMD EPYC, Intel Xeon).", "HSE06 levels in VASP, 4 runs (98 to 103 atoms): 165 to 365 s each on 16 vCPUs (AMD EPYC, Intel Xeon).", "r²SCAN optical spectrum in VASP, 4 runs (98 to 103 atoms): 780 to 867 s each on 16 vCPUs (AMD EPYC, Intel Xeon).", "r²SCAN response to a field in VASP (again, by damped steps, as the Born charges had missed their sum rule), 2 runs (98 atoms): 2,327 to 2,802 s each on 16 vCPUs (AMD EPYC, Intel Xeon)."]}